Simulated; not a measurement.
{"formula": "MgPdPtZn", "space_group": "I-4m2", "property": "plasma frequency and Fermi velocity", "method": {"name": "r²SCAN", "program": "The DFT code and BoltzTraP2 26.3.1", "known_error": "In our tests on 28 metals, its plasma frequencies missed the measured ones by 13% in the median and were mostly too high, most of all in the magnets Fe and FeSn, at 1.7 and 2.6 times the measured."}, "notes": ["BoltzTraP2 interpolated the bands from 301 irreducible k-points. The sums over the Fermi surface are at 300 K, without spin–orbit coupling. The plasma frequency is Drude's, unscreened. All electrons are taken to have one mean free path λ, which isn't calculated. Correlations that make electrons heavier are left out."], "values": {"plasma_frequency_eV": 6.98, "rms_fermi_velocity_1e5_m_per_s": 11.8, "resistivity_times_mean_free_path_1e-16_ohm_m2": 12.2, "lowest_plasma_frequency_eV": 6.04, "highest_plasma_frequency_eV": 8.55, "resistivity_times_mean_free_path_along_best_axis_1e-16_ohm_m2": 7.98, "resistivity_times_mean_free_path_along_worst_axis_1e-16_ohm_m2": 16.6}, "structure": {"cell": {"a": 4.143, "c": 6.843}, "sites": [["Mg", "2a", 0, 0, 0], ["Pd", "2c", 0, 0.5, 0.25], ["Pt", "2d", 0, 0.5, 0.75], ["Zn", "2b", 0, 0, 0.5]], "relaxed_in": "r²SCAN", "starting_structure": "a calculated one from the Open Quantum Materials Database"}, "ground_state": {"method": "r²SCAN", "program": "dft", "energy_above_hull_meV_per_atom": 19, "magnetic_order": "none"}, "notes_on_the_results": {"notes": ["The plasma frequency is 6.04 eV in the ab plane and 8.55 along c, with a root mean square of 6.98. On their own k-mesh, these sums have 0.20 states per eV and atom at the Fermi level.", "The resistivity times λ is 16.6 × 10⁻¹⁶ Ω m² in the ab plane and 7.98 along c, with a harmonic mean of 12.2."]}, "run_times": {"this_property": ["r²SCAN single point with band energies, 3 runs (4 atoms, 800 k-points): from 13 s (bands at 126 k-points) to 15 s (bands at 320 k-points) on 4 vCPUs (AMD EPYC), summing to 43 s.", "BoltzTraP2, band interpolation and Boltzmann transport, 2 runs (4 atoms, 4 bands): 7 s (126 irreducible k-points) and 9 s (301 irreducible k-points) on 4 vCPUs (AMD EPYC).", "Together these used 3.9 vCPU-minutes."]}}